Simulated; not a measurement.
{"formula": "GdAs", "space_group": "Fm-3m", "property": "orbital make-up of the electronic states", "method": {"name": "r²SCAN+rVV10, with Löwdin's projections of the states", "program": "our DFT code", "known_error": "In our tests on 61 crystals, our DFT code and VASP agreed within 0.05 eV on a centre and 1 point on a share nine times in ten, but another choice of orbitals often changes a share by 10 to 60% of itself, and typically moves a centre by 0.1 eV, or by 0.3 for an early metal's d and 0.7 for a metal's p."}, "notes": ["Our DFT code projects the states on free atoms' orbitals, made orthogonal by Löwdin's method, and our own script averages over energy, so counts and shares are approximate.", "A shell's centre is the mean energy of the middle 80% of its filled states, over all its element's atoms, and its marks are the means around their 10% and 90% points. Its count includes its share of the bonds, so a formally empty shell has one too.", "r²SCAN puts Gd's filled 4f states about 3 eV too high, and its empty ones too low.", "Energies are from the Fermi level, and states are counted down to −12 eV, or −17 for Gd 5d, As 4s and As 4p. A shell may have gaps between its marks, so its centre is a mean and needn't be a level. Weight in a distant band can pull a mark far out, and the centre too.", "Densities of states are of both spins, and are converged to about 5%, except beside narrow peaks and in dips. Those at the Fermi level are averaged over about 0.1 eV, so beside a steep edge they take in its tail.", "The rest of the states lies in shells that aren't named, such as most elements' outer s, or in no orbital, as between the atoms. Most metals' empty p shells aren't projected on, so their neighbours' counts and shares take in part of that weight.", "The d shell of Gd is wide enough to take in part of the neighbours' states, so its weight in the filled states and at the Fermi level can be too high.", "These states are calculated without spin–orbit coupling, which would split Gd 4f."], "caution": "The crystal's structure or ground state is in some doubt; see the notes after the results.", "structure": {"cell": {"a": 5.862}, "sites": [["Gd", "4a", 0, 0, 0], ["As", "4b", 0.5, 0.5, 0.5]], "relaxed_in": "r²SCAN+rVV10", "starting_structure": "a measured one from the Crystallography Open Database"}, "values": {"filled_shells": {"Gd 5d": {"electrons_per_atom": 2.0, "centre_eV": null, "lower_mark_eV": null, "upper_mark_eV": -1.2}, "Gd 4f": {"electrons_per_atom": 7.1, "centre_eV": -5.03, "lower_mark_eV": -5.1, "upper_mark_eV": -5.0}, "As 4s": {"electrons_per_atom": 1.5, "centre_eV": -10.17, "lower_mark_eV": -10.6, "upper_mark_eV": -9.5}, "As 4p": {"electrons_per_atom": 3.9, "centre_eV": -2.09, "lower_mark_eV": -3.4, "upper_mark_eV": -1.0}}, "states_at_the_fermi_level_per_eV_per_atom": 0.082, "mean_states_per_eV_per_atom_in_ranges_from_the_fermi_level": {"−1.5 to 0 eV": 0.44, "−0.3 to 0 eV": 0.08, "0 to 0.3 eV": 0.076, "0 to 1.5 eV": 0.24}, "shares_at_the_fermi_level_percent": {"Gd 5d": 45, "As 4p": 45, "Gd 4f": 7, "the rest": 2}, "states_at_the_fermi_level_per_eV_per_atom_of_its_element": {"Gd 5d": 0.074, "Gd 4f": 0.012, "As 4s": 0.0, "As 4p": 0.074}}, "ground_state": {"method": "r²SCAN+rVV10", "program": "our DFT code", "energy_above_hull_meV_per_atom": 0, "magnetic_order": "antiferromagnetic", "kind_of_order_is_decided_in_this_method": false}, "notes_on_the_results": {"notes": ["Part of Gd 5d lies far down, among the s bands, which pull its lower mark down to −9.1 eV, and can pull its centre too, which comes out at −2.72 eV, so neither is given as a value.", "Within 1.5 eV of the Fermi level the density of states, per eV and atom and averaged over about 0.1 eV, is highest (0.97) at the lower end of that range. Within 1.5 eV of the Fermi level it is lowest (0.074) at +0.10 eV.", "The remaining notes are on the crystal's structure and ground state.", "The magnetic order is undecided, since the lowest states are too close to rank with confidence.", "r²SCAN+rVV10 can choose the wrong magnetic order in a metal."]}, "run_times": {"this_property": ["Our DFT code, r²SCAN+rVV10 single point with density of states (4 atoms, 10×10×10 k-mesh, 19×19×19 k-mesh for the density of states, spin-polarised): 29 s on 16 vCPUs (AMD EPYC)."]}}